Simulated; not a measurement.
{"formula": "CePd2In", "space_group": "P6_3/mmc", "property": "Bader charges", "method": {"name": "r²SCAN, with Bader's analysis of the density", "program": "our DFT code", "known_error": "In our tests on over 100 crystals, our DFT code's and VASP's mean charges of an element differed by 0.01 e in the median, and by about 0.3 e at most, in perchlorates, where our DFT code's match a calculation with all the electrons."}, "notes": ["A Bader charge is not an oxidation state: in a salt it's usually smaller, and in an alloy it also counts how the atoms share the space.", "Our own script averages the atoms' charges, and gives any maximum of the density on a bond between two like atoms of a non-metal or metalloid to those atoms.", "Electrons between the atoms, as in an electride, count as an atom's unless the density has a maximum there.", "The remaining notes are on the crystal's structure and ground state.", "r²SCAN leaves the 4f electron of trivalent Ce at the Fermi level, which can make an insulator a metal. A partly filled 4f shell has several states in r²SCAN, and a calculation can end in one that is up to 0.1 eV per atom above the lowest.", "r²SCAN can give a metal moments that are too large, or that the real one lacks, and can choose the wrong order."], "caution": "The crystal's structure or ground state is in some doubt; see the notes after the results.", "values": {"mean_charges_e": {"Ce": 1.53, "Pd": -0.89, "In": 0.25}, "mean_basin_volumes_Å3": {"Ce": 20.9, "Pd": 21.9, "In": 21.2}}, "structure": {"cell": {"a": 4.641, "c": 9.219}, "sites": [["Ce", "2c", "1/3", "2/3", 0.25], ["Pd", "4f", "1/3", "2/3", 0.5804], ["In", "2a", 0, 0, 0]], "relaxed_in": "r²SCAN", "starting_structure": "a measured one from the Crystallography Open Database"}, "ground_state": {"method": "r²SCAN", "program": "our DFT code", "energy_above_hull_meV_per_atom": 3, "magnetic_order": "antiferromagnetic", "kind_of_order_is_decided_in_this_method": false}, "notes_on_the_results": {"notes": ["The remaining notes are on the crystal's structure and ground state.", "Learned potentials relaxed some other structures of this formula and put them higher, and DFT didn't calculate them, so one may still be lower.", "The magnetic order is undecided, since the lowest states are too close to rank with confidence."]}, "run_times": {"this_property": ["Our DFT code, r²SCAN single point with Bader charges (16 atoms, 288 k-points, spin-polarised): 3.8 min on 16 vCPUs (AMD EPYC)."]}}